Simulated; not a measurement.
{"formula": "Hf2TeS6", "space_group": "C2/m", "property": "point defect", "of": {"defect": "P on S's site", "site": ["S", "4i", 0.4932, 0, 0.7389]}, "method": {"name": "r²SCAN+rVV10 supercell at one k-point, searched from several starting structures in PBEsol, corrected for its size, and set against HSE06's band edges", "program": "VASP 6.6.1, with our DFT code for the band edges and the permittivity, and pydefect 0.10.1 for the correction", "known_error": "Twenty-four acceptors' levels were 0.26 eV from measured ones on average, and mostly too deep; formation energies were 0.5 eV off for Schottky and Frenkel pairs, nearly all in halides, and a like calculation of neutral oxygen vacancies was 0.8 eV off."}, "notes": ["Charges from +3 to −1 were calculated, in a supercell of 54 atoms whose images lie 11.0 Å apart. There, at one mean-value k-point, away from Γ, VASP relaxed 19 defect structures with PBEsol, and then, with r²SCAN+rVV10, the best at each charge that the defect held. A relaxation stops, often at its first step in the second functional, once it is predicted to gain under 4 meV more in the first or 8 meV in the second, and that gain is counted. One that runs out of steps may have up to 50 meV left. The size correction (after Kumagai and Oba) uses a static permittivity of 5 to 137 by axis. Of three sites it is on the one that is lowest at a charge of −1, by 0.52 and 0.94 eV in PBEsol. Its other charges were started only there, and on another site its levels may differ.", "The remaining notes are on the crystal's structure and ground state.", "The gap in r²SCAN+rVV10 is typically 20 to 30% too narrow, by our tests."], "caution": "Some of these results are doubtful; see the notes after them.", "structure": {"cell": {"a": 16.123, "b": 3.676, "c": 7.354, "beta": 102.36}, "sites": [["Hf", "4i", 0.3307, 0, 0.6625], ["Te", "2a", 0, 0, 0], ["S", "4i", 0.1673, 0, 0.0951], ["S", "4i", 0.1698, 0, 0.5785], ["S", "4i", 0.4932, 0, 0.7389]], "relaxed_in": "r²SCAN+rVV10", "starting_structure": "a calculated one from the Alexandria database"}, "values": {"host_band_gap_eV": 1.75, "stable_charges": [3, -1], "further_charges_may_be_stable": true, "transition_levels": [{"charges": "+3/-1", "above_valence_band_eV": 0.68, "below_conduction_band_eV": 1.07}], "formation_energy_with_fermi_level_at_valence_band_top_eV": {"+3": -0.18, "+2": 0.84, "+1": 1.54, "-1": 2.54}, "formation_energy_with_fermi_level_in_mid_gap_eV": 1.66, "growth_for_these_energies": {"favours_the_defect": "most", "chemical_potentials_from_elements_at_0_K_eV": {"P": -0.51, "S": -0.15}, "in_equilibrium_with": ["the phases into which the crystal would decompose, in its place", "solid HfS₃ from the Materials Project", "solid HfS₂ from the Materials Project", "solid HfP₂S₇ (structure by analogy)"]}}, "ground_state": {"method": "r²SCAN+rVV10", "program": "our DFT code", "energy_above_hull_meV_per_atom": 71, "magnetic_order": "none"}, "notes_on_the_results": {"notes": ["Aligned by the mean electrostatic potential, HSE06's valence-band top lies 0.18 eV below r²SCAN+rVV10's, and its conduction-band bottom 0.21 eV above r²SCAN+rVV10's, whose gap is 1.36 eV with the supercell's settings. These values leave out spin–orbit coupling, which hardly changes the ground state's gap. Unless it is said below, a deep level stays put while those edges move, so its depth changes by that edge's shift.", "The level (+3/−1) is where those two charges cross, but the charge 0 may be stable between them, since the search for a trapped hole found only one that has at most a quarter of its orbital on any one atom, and whose depth this method can't give. Whatever that state's energy, the charges +1 and −1 cross 0.50 eV above the valence-band top and 1.25 eV below the conduction-band bottom, so the acceptor level is at least that deep. The charge of +3 may not be stable at all, since the state at a charge of 0 may lie lower.", "At a charge of −1, it has 2 Te at 2.53 Å and 1 Hf at 2.64 Å, where S had 1 Hf at 2.56 Å and 2 Te at 2.64 Å. At a charge of +3, it has 2 S at 2.11 to 2.17 Å and 1 Hf at 2.71 Å, where S had 1 Hf at 2.56 Å and 2 Te at 2.64 Å (of which 2 Te are now 3.46 to 4.34 Å away), and lies 1.7 Å off the site.", "At a charge of +1 it or the atoms near it can rearrange, but the best such structure that was found misses being stable by 0.36 eV where it comes nearest: it has 1 S at 2.13 Å, 1 Hf at 2.66 Å and 2 Te at 2.82 Å, where S had 1 Hf at 2.56 Å and 2 Te at 2.64 Å, and lies 0.6 Å off the site, and one S atom has moved 1.0 Å towards the defect's site.", "These energies put the crystal 71 meV per atom above its competing phases of other formulas, so it is taken as level with them, which narrows the chemical potentials' range or fixes them.", "These further numbers aren't settled. A state at a charge of 0 isn't counted, since a carrier might trap itself more deeply. If it is counted, then by r²SCAN+rVV10's own states, at +3, +2, +1, 0 and −1, the metastable (0/−1) lies 0.17 eV above the valence-band top, and (+3/−1) lies 0.68 eV above the valence-band top. At a charge of 0 the search for a trapped hole found one that is bound by 0.32 eV, but only 12% of it lies on its leading atom. The distortion that traps the hole costs 0.30 eV, so that its light would peak at 1.14 eV.", "With the Fermi level less than 0.06 eV above the valence-band top its energy is below zero, so it would form until it had pushed the Fermi level back. No growth is in equilibrium with so unstable a crystal. Its own atoms' chemical potentials are on average 0.07 eV higher than those that are used, and one element's may be many times that, which would shift the formation energies, but not the levels.", "No charge more positive than +3 was calculated, though it may reach one, so a level may be missing, and the formation energy too high. Only the nearest neighbours are listed, so longer bonds may be left out."]}, "run_times": {"this_property": ["Our DFT code, r²SCAN single point, 2 runs (9 atoms): 9 s (36 k-points) and 13 s (200 k-points) on 4 vCPUs (AMD EPYC).", "Our DFT code, r²SCAN single point with band energies, 3 runs (9 atoms, 36 k-points): from 11 s (bands at 25 k-points) to 22 s (bands at 110 k-points) on 4 vCPUs (AMD EPYC), summing to 48 s.", "Our DFT code, HSE06 single point with band energies (9 atoms, 80 k-points, bands at 4 k-points): 97 s on 16 vCPUs (AMD EPYC).", "Our DFT code, r²SCAN single point with band energies (9 atoms, 96 k-points, bands at 4 k-points): 18 s on 4 vCPUs (Intel Xeon).", "Our DFT code, r²SCAN DFPT Γ-point phonons, permittivity and Born charges with their ground state (9 atoms, 80 k-points, further k-points of its own for the field's response): 38 s on 16 vCPUs (AMD EPYC).", "Our DFT code, r²SCAN DFPT Γ-point phonons with their ground state (9 atoms, 288 k-points): 74 s on 16 vCPUs (Intel Xeon).", "pydefect, finite-size charge corrections, 27 runs: 2 to 4 s each on 4 vCPUs (AMD EPYC), summing to 94 s.", "Its runs, timed or not, include those on the perfect crystal, and any on an element, but not those behind its hull of competing phases."]}}